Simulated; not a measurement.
{"formula": "Sn(NH3)2F4", "space_group": "P2_1/c", "property": "refractive index and optical absorption", "method": {"name": "r²SCAN+rVV10 by independent particles, moved to HSE06's gap, without excitons, local fields, phonons or spin–orbit coupling", "program": "dft", "known_error": "In our tests on three crystals of molecules or rare-gas atoms the refractive index was 6 to 9% too high, partly because their relaxed cells are denser than the measured ones."}, "notes": ["The onsets rest on HSE06's gap, which is too narrow in such crystals, and leave out excitons, which lower a real edge and so take back much of that error, or reverse it. In our two tests, that gap lay 0.3 and 0.4 eV above the measured edge of absorption.", "The remaining notes are on the crystal's structure and ground state.", "In a crystal of molecules, the gap in r²SCAN+rVV10 was typically 35 to 45% narrower than by G₀W₀ in our tests."], "structure": {"cell": {"a": 5.057, "b": 6.049, "c": 8.451, "beta": 114.73}, "sites": [["Sn", "2a", 0, 0, 0], ["N", "4e", 0.2699, 0.2111, 0.5653], ["H", "4e", 0.205, 0.1133, 0.4565], ["H", "4e", 0.2479, 0.1266, 0.6636], ["H", "4e", 0.4839, 0.2521, 0.1014], ["F", "4e", 0.0096, 0.5065, 0.7381], ["F", "4e", 0.3424, 0.6968, 0.5791]], "relaxed_in": "r²SCAN+rVV10", "starting_structure": "a calculated one from the Materials Project"}, "values": {"refractive_index_at_long_wavelengths": 1.5, "electronic_permittivity": 2.26, "refractive_index_at_589_nm": 1.51, "birefringence_at_long_wavelengths": 0.005, "birefringence_at_589_nm": 0.005, "abbe_number": 79, "onset_of_direct_absorption_at_1_per_μm_eV": 7.35, "onset_above_band_gap_eV": 0.23, "onset_of_direct_absorption_at_10_per_μm_eV": 8.02, "direct_absorption_at_589_nm_per_μm": 0, "efficiency_of_an_ideal_solar_cell_0.5_μm_thick_by_direct_absorption_percent": 0.0}, "ground_state": {"method": "r²SCAN+rVV10", "program": "dft", "energy_above_hull_meV_per_atom": 0, "magnetic_order": "none"}, "notes_on_the_results": {"notes": ["Every transition is moved up by 1.20 eV, which makes the least direct gap 7.12 eV, as in HSE06. That is also its band gap.", "The transition across r²SCAN+rVV10's least direct gap, at Γ, is forbidden or nearly so: its Kane energy 2|p|²/m is under 0.01 eV. The first transition at that point whose mean Kane energy is 1 eV or more lies 0.20 eV higher.", "Some polarisation reaches 1 per μm at 7.32 eV, and at 7.78 eV all of them do, a spread of 0.46 eV. The first polarisation lies along b and the last along c, 90° apart.", "Up to 14 eV, the mean ε₂, smoothed by 0.1 eV, has peaks of 1.3 at 9.2 eV and 3.1 at 11.5 eV."]}, "run_times": {"this_property": ["HSE06 single point with band energies (26 atoms, 24 k-points, bands at 5 k-points): 13 s on 16 vCPUs (AMD EPYC).", "r²SCAN+rVV10 single point with independent-particle optics (26 atoms, 72 k-points, 36-point k-mesh for the optics, 122 bands, k·p interpolation between the k-points): 15 s on 16 vCPUs (AMD EPYC).", "r²SCAN+rVV10 single point with independent-particle optics (26 atoms, 72 k-points, 1 k-point for the optics, 45 empty bands): 11 s on 16 vCPUs (AMD EPYC).", "Together these used 10 vCPU-minutes."]}}